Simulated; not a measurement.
{"about": "The threshold displacement energy is the least kinetic energy that one atom of a crystal has to be given for a defect to be left behind. It decides which ions and electrons damage the crystal in plasma etching, ion implantation and electron microscopy, and it depends strongly on the direction of the kick.", "case": "N on a threefold axis, bonded to 3 Si, in Si3N4 (β-Si₃N₄ structure), kicked in one direction (random direction 6, along [0.03 −0.27 0.24 1], 41° from pointing at a bonded neighbour)", "series": ["Displacing N on a threefold axis, bonded to 3 Si, in Si3N4 (β-Si₃N₄ structure), as the kick's direction (indexed in hexagonal axes) changes", "Displacing an atom X on a threefold axis, bonded to 3 A, in crystals A3X4 of the β-Si₃N₄ structure, with the kick's direction fixed (random direction 6, along [0.03 −0.27 0.24 1], 41° from pointing at a bonded neighbour), as the crystal changes"], "method": "Born–Oppenheimer molecular dynamics in r²SCAN, in VASP (plane waves to 400 eV, the PAW files Si_GW, N_GW_new, the Γ point alone, no spin, and Gaussian smearing of 0.1 eV), in a cell of 182 atoms at the lattice constants of r²SCAN. One atom of the relaxed crystal is given the kick, and our own velocity Verlet integrator moves the atoms on VASP's forces. Friction on the half of the atoms that lie farthest from the kick stands in for the rest of the crystal. A trajectory ends once every atom is back on a site of its own element, though not necessarily its first one, or once the damage has stopped changing. What is left is then relaxed, and counts as damage if an atom is still out of place and the cell lies over 0.5 eV above the perfect one. The kick is raised in strides of 20%, or more while no atom gets far, and the first stride that leaves damage is halved. Where an atom first went over 1.8 bonds and came back, at under two thirds of the threshold, the kicks 9.5% on either side are tried too.", "limits": "The nuclei are classical and start at rest, with no thermal or zero-point motion, which would blur the threshold. The electrons stay in their lowest state without spin, so excited states and doping play no part. The cell as a whole is neutral, though a vacancy and an interstitial in it can take opposite charges. Damage counts as lasting if it's still there at the end, however small the barrier to its healing, so much of it may not survive at room temperature. A stronger kick doesn't always leave more damage, and a narrow window of damage can be missed between the kicks that were tried, or below them.", "tests_of_the_method": "The cell's size, the friction and the rules for ending a trajectory were tested without DFT, on 180 thresholds in eight classical models of Si, diamond, SiC, GaN, CdTe, quartz and MgO, against longer runs in cells of about 4,000 atoms with no friction, and with the damage relaxed in both. Of the thresholds for any damage, 60% were the same and 86% within 20%, but 8% differed by over a factor of 1.5, and those for a vacancy and an interstitial did about as well. In the same models a search in steps of 9.5% found a lower window of damage in a tenth of the cases, a median 30% lower. The PAW files' errors at short range are from two free atoms' energy in r²SCAN, in VASP at 400 eV, less that with all electrons, in PySCF. Of 24 relaxed vacancy–interstitial pairs that were drawn at random (in Al2O3, AlN, GaAs, Ge, MgO, Si3N4, SiC, SiGe, SiO2), and run for 0.5 ps at about 250 K, 24 lasted. ", "lab_check": "In crystals of this sort these thresholds haven't been checked against measurements. In oxides, the same method's least thresholds for O came out 60% and 72% under two measured ones.", "crystal_in_r²SCAN": {"name": "Si3N4 (β-Si₃N₄ structure)", "axes_in_which_directions_are_indexed_Å": {"a": [7.602, 0.0, 0.0], "b": [-3.801, 6.584, 0.0], "c": [0.0, 0.0, 2.905]}, "volume_per_atom_Å³": 10.39, "masses_Da": {"Si": 28.08, "N": 14.01}, "shortest_distance_between_the_supercell's_images_Å": 13.2, "the_struck_atom's_bonds_Å": {"Si": [1.73, 1.73, 1.73]}, "the_struck_atom's_Bader_charge": -2.31, "mean_Bader_charges": {"Si": 3.08, "N": -2.31}}, "direction": {"name": "random direction 6, along [0.03 −0.27 0.24 1], 41° from pointing at a bonded neighbour", "unit_vector": [0.073, -0.754, 0.653], "atoms_near_its_line": [{"element": "Si", "ahead_Å": 1.31, "aside_Å": 1.13}, {"element": "N", "ahead_Å": 2.69, "aside_Å": 0.9}, {"element": "Si", "ahead_Å": 3.21, "aside_Å": 1.07}]}, "threshold_displacement_energy_in_r²SCAN": {"for_any_lasting_damage": {"eV": 16.4, "between_eV": [15.7, 17.2]}, "for_a_vacancy_and_an_interstitial": {"eV": 16.4, "between_eV": [15.7, 17.2]}, "about": "Each is the middle of the two kicks that it lies between. The second needs an empty site: one that is left over when as many sites as possible are each given an atom of their own, within 0.8 of their shortest bond, or 0.65 for an atom of another element that has a nearer site. The second is usually sought up to three times the first, or 153 eV. The first also counts switched bonds and swapped atoms, if they cost over 0.5 eV. Either counts damage among any of the crystal's elements, and not only the struck one."}, "kicks_tried_in_r²SCAN": [{"kick_eV": 11.9, "outcome": "no damage: the crystal healed", "farthest_move_of_the_struck_atom_Å": 1.19, "most_kinetic_energy_of_another_atom_eV": 1.5, "fs": 48, "steps": 27, "drift_in_energy_as_percent_of_the_kick": 0.1}, {"kick_eV": 14.3, "outcome": "no damage: the crystal healed", "farthest_move_of_the_struck_atom_Å": 1.37, "most_kinetic_energy_of_another_atom_eV": 2.9, "fs": 106, "steps": 48, "drift_in_energy_as_percent_of_the_kick": 0.5}, {"kick_eV": 15.7, "outcome": "no damage: the crystal healed", "farthest_move_of_the_struck_atom_Å": 1.55, "most_kinetic_energy_of_another_atom_eV": 1.9, "fs": 100, "steps": 53, "drift_in_energy_as_percent_of_the_kick": 0.9}, {"kick_eV": 17.2, "outcome": "damage (empty sites: 1 N; atoms between sites or sharing one: 1 N and 1 Si; atoms that are shifted, but keep their neighbours: 1 N)", "farthest_move_of_the_struck_atom_Å": 2.25, "most_kinetic_energy_of_another_atom_eV": 2.0, "stored_energy_eV": 8.59, "fs": 353, "steps": 115, "drift_in_energy_as_percent_of_the_kick": 1.3}], "course_of_the_weakest_damaging_kick_in_r²SCAN": {"kick_eV": 17.2, "columns": ["fs", "the struck atom's distance from its site, Å", "its kinetic energy, eV", "the cell's potential energy, eV"], "rows": [[2.99, 0.45, 13.95, 3.2], [3.8, 0.55, 12.23, 4.83], [5.6, 0.77, 9.08, 7.29], [7.67, 0.97, 7.63, 7.55], [12.47, 1.32, 3.91, 10.52], [17.65, 1.53, 2.48, 11.71], [27.54, 1.81, 1.79, 11.59], [38.78, 2.07, 0.35, 14.23], [59.83, 2.14, 0.78, 13.98], [87.72, 1.96, 0.09, 13.72], [129.83, 1.82, 0.03, 12.51], [195.26, 2.24, 0.13, 11.72], [293.1, 1.9, 0.04, 11.02]], "highest_potential_energy": {"eV": 14.68, "as_percent_of_the_kick": 85, "fs": 45.8, "the_struck_atom's_distance_from_its_site_Å": 2.16}, "most_kinetic_energy_of_another_atom": {"element": "Si", "eV": 2.05, "fs": 9.9}, "closest_approaches_Å": {"N–N": 1.27, "N–Si": 1.36, "Si–Si": 2.39}, "error_of_the_PAW_files_for_two_free_atoms_that_close_as_percent_of_the_kick": {"N–N": 0.3, "N–Si": 0.2}}, "what_it_leaves_in_r²SCAN": {"kick_eV": 17.2, "the_struck_atom_ends": "sharing a site of Si with an atom of Si, 2.0 Å from its start", "empty_sites": [{"element": "N", "from_the_struck_atom's_site_Å": 0.0}], "atoms_out_of_place": 3, "those_atoms": [{"atom": "the struck N (number 6)", "moved_Å": 2.05, "nearest_site": "Si", "from_that_site_Å": 1.38, "from_the_nearest_empty_site_or_its_periodic_image_Å": 2.05, "shares_that_site_with_number": 17, "neighbours_Å": [["N", 1.43], ["Si", 1.7], ["Si", 1.86]]}, {"atom": "another N (number 27)", "moved_Å": 0.92, "nearest_site": "N", "from_that_site_Å": 0.92, "from_the_nearest_empty_site_or_its_periodic_image_Å": 3.53, "neighbours_Å": [["Si", 1.69], ["Si", 1.73], ["Si", 1.75]], "note": "It keeps the neighbours that it started with."}, {"atom": "another Si (number 17)", "moved_Å": 0.58, "nearest_site": "Si", "from_that_site_Å": 0.58, "from_the_nearest_empty_site_or_its_periodic_image_Å": 3.61, "shares_that_site_with_number": 6, "neighbours_Å": [["N", 1.7], ["N", 1.71], ["N", 1.71], ["N", 1.73], ["Si", 2.54]]}], "atoms_that_took_a_like_atom's_site": 0, "stored_energy_eV": 8.59, "stored_as_percent_of_the_kick": 50}, "energies_by_method": {"about": "Single points in VASP, without spin, on the r²SCAN structures from the kick of 17.2 eV, each less the perfect cell's energy in the same method. They show how far the methods agree on the energies behind the threshold, and aren't thresholds themselves.", "potential_energy_of_its_highest_frame": {"r²SCAN": {"eV": 14.68}, "PBEsol": {"eV": 13.14, "percent_over_r²SCAN": -10.5}, "RPBE": {"eV": 13.33, "percent_over_r²SCAN": -9.2}, "HSE06": {"eV": 14.78, "percent_over_r²SCAN": 0.6}, "with_other_settings": {"r²SCAN on four k-points": {"eV": 14.69, "percent_over_r²SCAN": 0.0}}, "the_methods_agree_on_its_sign": true}, "energy_stored_in_the_relaxed_damage": {"r²SCAN": {"eV": 8.59}, "PBEsol": {"eV": 7.73, "percent_over_r²SCAN": -10.0}, "RPBE": {"eV": 7.9, "percent_over_r²SCAN": -8.0}, "HSE06": {"eV": 8.44, "percent_over_r²SCAN": -1.7}, "with_other_settings": {"r²SCAN on four k-points": {"eV": 8.6, "percent_over_r²SCAN": 0.1}}, "the_methods_agree_on_its_sign": true}, "spin": "In r²SCAN, a start from parallel moments on the atoms around the damage finds no lower state with spin."}, "projectiles_from_r²SCAN's_threshold_for_any_damage": {"about": "The least energy with which each could hand a free atom of this element 16.4 eV, in one head-on collision. These aren't a real ion's thresholds: it loses energy on its way in and pushes on several atoms at once, but in a compound can hand on more by way of another element's atom.", "ions_eV": {"H": 65.5, "He": 23.7, "B": 16.7, "F": 16.8, "Ar": 21.3, "As": 30.9, "Xe": 47.1}, "electron_keV": 95.7}, "structures": {"about": "Lengths are in Å, positions are Cartesian, and atoms are counted from 0.", "primitive_cell": {"symbols": ["Si", "Si", "Si", "Si", "Si", "Si", "N", "N", "N", "N", "N", "N", "N", "N"], "cell": [[7.6021, 0.0, 0.0], [-3.8011, 6.5836, 0.0], [0.0, 0.0, 2.9051]], "positions": [[-1.592, 5.0628, 2.1788], [5.3931, 1.5208, 0.7263], [3.5885, 3.9102, 0.7263], [0.2125, 2.6735, 2.1788], [1.3795, 5.431, 2.1788], [2.4215, 1.1527, 0.7263], [0.0, 4.3891, 2.1788], [3.8011, 2.1945, 0.7263], [2.3935, 0.2036, 2.1788], [1.4075, 6.38, 0.7263], [-2.428, 4.6126, 0.7263], [6.229, 1.9711, 2.1788], [2.7806, 4.409, 2.1788], [1.0204, 2.1746, 0.7263]]}, "struck_atom_of_the_primitive_cell": 6, "supercell_in_primitive_vectors": [[2, 1, 0], [1, -1, 1], [1, 0, -4]], "struck_atom_of_the_supercell": {"number": 6, "starts_at": [0.0, 4.389, 2.179]}, "supercell_after_the_kick_of_17.2_eV": {"symbols": ["Si", "Si", "Si", "Si", "Si", "Si", "N", "N", "N", "N", "N", "N", "N", "N", "Si", "Si", "Si", "Si", "Si", "Si", "N", "N", "N", "N", "N", "N", "N", "N", "Si", "Si", "Si", "Si", "Si", "Si", "N", "N", "N", "N", "N", "N", "N", "N", "Si", "Si", "Si", "Si", "Si", "Si", "N", "N", "N", "N", "N", "N", "N", "N", "Si", "Si", "Si", "Si", "Si", "Si", "N", "N", "N", "N", "N", "N", "N", "N", "Si", "Si", "Si", "Si", "Si", "Si", "N", "N", "N", "N", "N", "N", "N", "N", "Si", "Si", "Si", "Si", "Si", "Si", "N", "N", "N", "N", "N", "N", "N", "N", "Si", "Si", "Si", "Si", "Si", "Si", "N", "N", "N", "N", "N", "N", "N", "N", "Si", "Si", "Si", "Si", "Si", "Si", "N", "N", "N", "N", "N", "N", "N", "N", "Si", "Si", "Si", "Si", "Si", "Si", "N", "N", "N", "N", "N", "N", "N", "N", "Si", "Si", "Si", "Si", "Si", "Si", "N", "N", "N", "N", "N", "N", "N", "N", "Si", "Si", "Si", "Si", "Si", "Si", "N", "N", "N", "N", "N", "N", "N", "N", "Si", "Si", "Si", "Si", "Si", "Si", "N", "N", "N", "N", "N", "N", "N", "N"], "cell": [[11.4032, 6.5836, 0.0], [11.4032, -6.5836, 2.9051], [7.6021, 0.0, -11.6204]], "positions": [[-1.45, 5.11, 2.18], [5.39, 1.52, 0.72], [3.56, 3.92, 0.72], [0.23, 2.43, 2.45], [1.24, 5.44, 2.16], [2.44, 1.15, 0.76], [0.37, 3.48, 3.98], [3.8, 2.21, 0.72], [2.62, 0.1, 2.11], [1.4, 6.4, 0.71], [-2.36, 4.61, 0.75], [6.21, 1.98, 2.18], [2.68, 4.39, 2.16], [1.0, 2.17, 0.86], [5.96, 5.13, -6.6], [12.97, 1.53, -7.99], [11.12, 3.9, -8.01], [7.85, 2.11, -6.65], [9.04, 5.52, -6.59], [10.12, 0.93, -8.0], [7.58, 4.65, -6.92], [11.34, 2.17, -7.99], [10.2, 0.11, -6.48], [9.11, 6.44, -8.04], [5.19, 4.62, -8.05], [13.82, 1.98, -6.55], [10.38, 4.43, -6.53], [8.47, 1.27, -8.03], [6.02, 5.06, -3.67], [13.01, 1.52, -5.09], [11.19, 3.91, -5.09], [7.81, 2.63, -3.68], [8.99, 5.42, -3.66], [10.1, 1.1, -5.07], [7.61, 4.36, -3.73], [11.42, 2.2, -5.08], [10.04, 0.19, -3.61], [9.01, 6.4, -5.1], [5.19, 4.62, -5.13], [13.83, 1.97, -3.63], [10.38, 4.4, -3.64], [8.61, 2.03, -5.12], [6.0, 5.06, -0.74], [13.0, 1.52, -2.18], [11.19, 3.91, -2.18], [7.81, 2.67, -0.75], [8.98, 5.43, -0.74], [10.03, 1.15, -2.18], [7.6, 4.38, -0.75], [11.4, 2.19, -2.18], [9.99, 0.21, -0.72], [9.01, 6.37, -2.2], [5.19, 4.61, -2.2], [13.83, 1.97, -0.73], [10.38, 4.41, -0.73], [8.62, 2.17, -2.21], [5.99, 5.06, 2.17], [12.99, 1.52, 0.72], [11.19, 3.91, 0.73], [7.8, 2.68, 2.16], [8.97, 5.42, 2.17], [10.02, 1.16, 0.73], [7.58, 4.39, 2.16], [11.4, 2.2, 0.73], [9.99, 0.22, 2.18], [9.01, 6.37, 0.72], [5.15, 4.63, 0.72], [13.83, 1.97, 2.17], [10.38, 4.42, 2.18], [8.61, 2.18, 0.71], [13.58, 5.06, -6.55], [20.59, 1.54, -8.0], [18.81, 3.94, -7.99], [15.4, 2.68, -6.55], [16.56, 5.43, -6.54], [17.62, 1.19, -8.0], [15.18, 4.39, -6.55], [19.0, 2.22, -8.0], [17.57, 0.27, -6.54], [16.57, 6.36, -8.0], [12.73, 4.6, -8.01], [21.42, 2.03, -6.56], [17.99, 4.44, -6.54], [16.21, 2.2, -8.0], [13.6, 5.07, -3.63], [20.6, 1.57, -5.1], [18.79, 3.93, -5.08], [15.41, 2.68, -3.63], [16.57, 5.42, -3.61], [17.61, 1.2, -5.08], [15.19, 4.39, -3.61], [19.0, 2.22, -5.08], [17.54, 0.26, -3.63], [16.57, 6.35, -5.06], [12.77, 4.62, -5.08], [21.42, 2.0, -3.63], [17.99, 4.42, -3.62], [16.21, 2.22, -5.09], [13.61, 5.07, -0.72], [20.6, 1.54, -2.17], [18.8, 3.92, -2.17], [15.41, 2.68, -0.72], [16.6, 5.43, -0.72], [17.61, 1.18, -2.17], [15.2, 4.4, -0.71], [19.0, 2.2, -2.17], [17.61, 0.2, -0.74], [16.61, 6.38, -2.17], [12.77, 4.62, -2.17], [21.44, 1.97, -0.72], [18.0, 4.41, -0.71], [16.22, 2.2, -2.17], [13.67, 5.0, 2.16], [20.61, 1.51, 0.74], [18.82, 3.91, 0.74], [15.44, 2.63, 2.18], [16.6, 5.42, 2.18], [17.64, 1.14, 0.72], [15.25, 4.34, 2.18], [19.02, 2.19, 0.73], [17.61, 0.2, 2.17], [16.65, 6.38, 0.73], [12.78, 4.59, 0.73], [21.45, 1.95, 2.2], [18.03, 4.42, 2.19], [16.24, 2.15, 0.72], [21.26, 5.0, -6.52], [28.2, 1.52, -7.98], [26.44, 3.92, -7.98], [23.04, 2.65, -6.54], [24.2, 5.43, -6.54], [25.25, 1.14, -7.99], [22.85, 4.35, -6.53], [26.62, 2.2, -7.98], [25.2, 0.2, -6.53], [24.22, 6.38, -7.99], [20.41, 4.61, -7.99], [28.98, 2.0, -6.51], [25.6, 4.41, -6.55], [23.83, 2.13, -7.99], [21.23, 5.05, -3.62], [28.13, 1.5, -5.07], [26.41, 3.92, -5.11], [23.02, 2.67, -3.62], [24.21, 5.43, -3.64], [25.21, 1.14, -5.08], [22.83, 4.39, -3.63], [26.57, 2.2, -5.07], [25.17, 0.2, -3.62], [24.25, 6.38, -5.08], [20.39, 4.61, -5.07], [28.97, 1.87, -3.6], [25.61, 4.41, -3.65], [23.8, 2.15, -5.08], [21.22, 5.07, -0.72], [28.15, 1.48, -2.15], [26.41, 3.91, -2.2], [23.02, 2.68, -0.69], [24.2, 5.43, -0.73], [25.2, 1.15, -2.17], [22.82, 4.4, -0.71], [26.58, 2.19, -2.17], [25.17, 0.21, -0.71], [24.23, 6.38, -2.18], [20.39, 4.61, -2.17], [29.02, 1.95, -0.73], [25.6, 4.41, -0.74], [23.81, 2.18, -2.16], [21.23, 5.08, 2.19], [28.19, 1.51, 0.73], [26.4, 3.91, 0.71], [23.02, 2.67, 2.27], [24.2, 5.44, 2.17], [25.21, 1.17, 0.74], [22.83, 4.39, 2.26], [26.61, 2.19, 0.72], [25.17, 0.22, 2.19], [24.22, 6.38, 0.72], [20.4, 4.61, 0.74], [29.03, 1.97, 2.17], [25.59, 4.42, 2.16], [23.82, 2.2, 0.78]]}}, "run_times": ["r²SCAN relaxation of the crystal's own cell in VASP (14 atoms): 129 s on 16 vCPUs (Intel Xeon).", "r²SCAN relaxation in VASP (182 atoms): 429 s on 32 vCPUs (AMD EPYC).", "a leg of a r²SCAN trajectory in VASP, 6 runs (182 atoms): 864 to 3,691 s each on 32 vCPUs (AMD EPYC, Intel Xeon).", "r²SCAN relaxation after a trajectory, in VASP (182 atoms): 715 s on 32 vCPUs (AMD EPYC).", "single points in VASP (r²SCAN, PBEsol, RPBE), 3 runs (182 atoms): 205 to 2,126 s each on 32 vCPUs (AMD EPYC, Intel Xeon).", "single point in VASP (r²SCAN), 4 runs (182 atoms): 250 to 697 s each on 32 vCPUs (AMD EPYC).", "single points in VASP (r²SCAN, HSE06), 3 runs (182 atoms): 1,325 to 1,422 s each on 32 vCPUs (AMD EPYC).", "r²SCAN single point in VASP, with Bader's charges by critic2 (182 atoms): 214 s on 32 vCPUs (AMD EPYC)."]}